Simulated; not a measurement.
{"formula": "Y2Cu3Ga", "space_group": "Imm2", "property": "relaxed structure and formation energy", "method": {"name": "r²SCAN", "program": "dft", "known_error": "On alloys and other crystals with few anions or none in our tests, it missed measured formation enthalpies by 0.05 eV per atom and volumes by 1.5% on average. Its competing phases and elements may have used any of our builds. Put on one zero, their energies agreed within 0.13 meV per atom in nine of ten, but about one magnetic run in fifty ended in another state."}, "notes": ["A learned potential took the relaxation's first steps, and DFT finished it. No distortion of lower symmetry was looked for, except any that an order of spins or orbitals brings, so the crystal may be unstable against one.", "The hull is built from a list of measured and predicted phases of these elements, in the same method. Most of those were relaxed by a learned potential and then loosely by DFT, which in a few left the potential's cell as it was.", "In our tests the cohesive energies of 22 transition metals missed by 0.4 eV per atom on average, and a compound carries its elements' errors in proportion.", "The states at the Fermi level are averaged over about 0.1 eV.", "A label such as Y1 counts that element's sites, in the structure's order.", "The formation energy is relative to hcp Y (ferromagnetic in r²SCAN, unlike the real metal; the moments lower that metal by about 40 meV per Y atom), fcc Cu and α-Ga."], "structure": {"cell": {"a": 3.825, "b": 4.076, "c": 14.786}, "sites": [["Y", "2a", 0, 0, 0], ["Y", "2b", 0, 0.5, 0.2579], ["Cu", "2a", 0, 0, 0.4243], ["Cu", "2a", 0, 0, 0.5861], ["Cu", "2b", 0, 0.5, 0.8326], ["Ga", "2b", 0, 0.5, 0.6679]], "relaxed_in": "r²SCAN", "before_relaxation": {"source": "a calculated one from the Alexandria database", "space_group": "Imm2", "cell": {"a": 3.84, "b": 4.062, "c": 15.088}, "sites": [["Y", "2a", 0, 0, 0], ["Y", "2b", 0, 0.5, 0.2589], ["Cu", "2a", 0, 0, 0.4245], ["Cu", "2a", 0, 0, 0.585], ["Cu", "2b", 0, 0.5, 0.8316], ["Ga", "2b", 0, 0.5, 0.6682]]}}, "values": {"formation_energy_eV_per_atom": -0.345, "energy_above_hull_meV_per_atom": 67, "cohesive_energy_eV_per_atom": 4.14, "band_gap_eV": 0.0, "states_at_fermi_level_per_eV_per_atom": 0.73, "unenhanced_sommerfeld_coefficient_mJ_per_K2_per_mol_of_atoms": 1.73, "density_g_per_cm3": 6.31, "volume_Å3_per_atom": 19.21, "magnetic_order": "none", "dimensions_of_bonding": 3, "is_polar": true, "nearest_neighbours_Å": {"Cu–Cu": 2.34, "Cu–Ga": 2.37, "Y–Cu": 3.01}, "neighbours": {"Y1": "10 Cu (4 at 3.01, 4 at 3.07 and 2 at 3.21 Å) and 2 Ga at 3.13 Å", "Y2": "8 Cu (4 at 3.01, 2 at 3.18 and 2 at 3.19 Å) and 4 Ga at 3.10 Å", "Cu1": "3 Cu (2 at 2.34 and 1 at 2.39 Å) and 6 Y (4 at 3.01 and 2 at 3.19 Å)", "Cu2": "2 Ga at 2.37 Å, 1 Cu at 2.39 Å and 6 Y (4 at 3.07 and 2 at 3.18 Å)", "Cu3": "2 Cu at 2.34 Å, 1 Ga at 2.44 Å and 6 Y (4 at 3.01 and 2 at 3.21 Å)", "Ga": "3 Cu (2 at 2.37 and 1 at 2.44 Å) and 6 Y (4 at 3.10 and 2 at 3.13 Å)"}, "shortest_distances_of_other_pairs_Å": {"Y–Y": 3.82, "Ga–Ga": 3.82}, "lowest_mixture_of_other_formulas": [{"formula": "YCu2", "space_group": "Imma", "share_of_atoms": 0.5, "formation_energy_eV_per_atom": -0.244, "structure_is_from": "the Materials Project"}, {"formula": "YCuGa", "space_group": "Pnma", "share_of_atoms": 0.5, "formation_energy_eV_per_atom": -0.58, "structure_is_from": "Alexandria"}], "energy_above_that_mixture_meV_per_atom": 67}, "notes_on_the_results": {"notes": ["Another structure of this formula, one from Alexandria in space group Fmmm, lies 29 meV per atom below the crystal. That structure has a formation energy of −0.374 eV per atom and 18.9 Å³ per atom, and is listed with 12 atoms in its primitive cell. On its own mesh of k-points, that structure's gap is zero in r²SCAN.", "No lower state came from starting with parallel or opposed spins."]}, "run_times": {"relaxation_and_ground_state": ["The learned potential PET-MAD, first guess at the structure, which DFT may not use (6 atoms): 15 s on 4 vCPUs (AMD EPYC).", "r²SCAN single point, 10 runs (6 atoms): from 21 s (400 k-points, light settings) to 53 s (320 k-points, spin-polarised, light settings) on 4 vCPUs (Intel Xeon), summing to 5.2 min.", "r²SCAN single point, 4 runs (12 atoms, 200 k-points, spin-polarised, light settings): 16 to 62 s each on 16 vCPUs, summing to 2.5 min.", "r²SCAN relaxation (6 atoms, 336 k-points, 8 steps): 68 s on 4 vCPUs (Intel Xeon).", "r²SCAN relaxation (6 atoms, 800 k-points, 5 steps): 18 s on 16 vCPUs (Intel Xeon).", "r²SCAN single point with band energies (6 atoms, 392 k-points, bands at 327 k-points): 24 s on 16 vCPUs (Intel Xeon).", "Together these used 77 vCPU-minutes."]}}